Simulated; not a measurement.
{"fragment": "SiOC(CH3)(CHC(CH3)(O))", "formula": "SiC5H7O2", "face": "Cu(111)", "about": "Part of a network of reactions for the thermal atomic layer deposition of Cu on itself. The slab was cut from the crystal at rev-vdW-DF2's lattice (a = 3.608 Å), and is 6.2 Å thick, with its lowest 50% of atoms held. In rev-vdW-DF2's tests of this slab with Cl, CO and an adatom, a finer k-mesh than the energies' moved an energy of adsorption by up to 0.02 eV (1.4%), a wider cell (where the site was the same) by 0.03 eV (2.2%), and more held layers by 0.04 eV (3.0%), where the percentages are of those energies' mean size.", "method": "Plane-wave PAW DFT. rev-vdW-DF2 made the structures and vibrations, from starts that learned potentials proposed, and r²SCAN+rVV10, optB88-vdW and RPBE are single points on those structures. optB88-vdW is close kin to rev-vdW-DF2, so their agreement shows little, and RPBE has no dispersion, so it binds large fragments too weakly. A star marks what is adsorbed. Each fragment is alone in its cell on a clean face, where a film that grows is crowded and rough. Energies are electronic, with no zero-point energy unless they say so. The slab is Cu64, with its lowest 32 atoms held, in a cell of 0.90 nm² by 25 Å, with a dipole correction. Its k-mesh is 2×2 shifted for structures and 4×4 shifted for energies, which are extrapolated from a Gaussian smearing of 0.2 eV. Each energy had a search for lower electronic states. rev-vdW-DF2's also tested for a magnet, and the other methods have spin only where it found one. Free molecules and solids were relaxed in rev-vdW-DF2 too, in cells and meshes of their own, and each method has one cutoff for them and the slab. Atoms count as bonded within 1.22 times the sum of their covalent radii plus 0.1 Å, and hollows of different stacking aren't told apart. Wavenumbers are with the slab held still, so by the reduced mass the stretch of a bond to one of its atoms is too low, by up to about half where that atom is much the lighter.", "search": "The learned potential PET-MAD relaxed 112 starts, which were made by docking it at random sites. It then tried 96 changes to the lowest. Another learned potential relaxed 144 more starts. DFT relaxed 6 of the proposed structures. Its state came from none of those searches' starts, but from a second search or a saddle's descent.", "known_errors": ["Against 9 binding energies of H, O and small molecules on Ru, Rh and Ir, derived from measurements, the mean absolute error was 0.33 eV (29% of the mean size) in rev-vdW-DF2, 0.49 (43%) in r²SCAN+rVV10, 0.33 (29%) in optB88-vdW and 0.29 (25%) in RPBE. In rev-vdW-DF2, all of them were too strong. RPBE's error is mostly that of NH₃ and two alkanes, which it binds too weakly or not at all. In rev-vdW-DF2, 7 differences between them of over 0.2 eV (0.61 on average) were 25% off, and 100% had the right sign. So rev-vdW-DF2 missed our pass mark (0.2 eV and 25%, with differences under 50% off and 85% right in sign). Trends between faces are barely tested. No measured case had a halogen, a precursor or a large ligand, or was on Mo or a compound.", "A random 75 early fragments were searched again, about three times as hard and from another seed. In rev-vdW-DF2 that found a state over 0.1 eV lower (3% of a mean formation energy) in 6 of them, by at most 0.8 eV. The larger ones among them had had about 50 to 65 starts on PET-MAD, where later ones have 112."], "first_starts_that_became_something_else_on_PET-MAD": {"cyclo[C(CH3)CHC(CH3)OSiO]*": 13, "cyclo[C(CH3)(CHC(CH3)(O))OSi]*": 3, "[CH3][C]([O])[CH]1[Si]2[O][C]12[CH3]*": 2}, "formation_energy_eV": {"reaction": "5 CH4(g) + 2 H2O(g) + SiH4(g) → SiOC(CH3)(CHC(CH3)(O))* + 10.5 H2(g)", "rev-vdW-DF2": 4.76, "r²SCAN+rVV10": 5.22, "optB88-vdW": 4.6, "RPBE": 6.8, "range": "2.20 eV, 41% of their mean size (0.62 eV without RPBE)", "signs": "agree"}, "in_rev-vdW-DF2": {"bonded": "Si to 3 Cu", "bonds_to_the_slab_Å": {"Si15–Cu(s)": [2.23, 2.23, 2.35]}, "own_bonds_Å": {"C1–C5": 1.5, "C5–O6": 1.25, "C5–C7": 1.45, "C7–C9": 1.36, "C9–C10": 1.49, "C9–O14": 1.35, "O14–Si15": 1.68}, "bader_charge_e": 0.17, "bader_charges_e": {"C1": -0.02, "C5": 0.87, "O6": -1.13, "C7": -0.03, "C9": 0.57, "C10": 0.03, "O14": -1.37, "Si15": 1.04}, "work_function_eV": {"clean": 5.02, "with_it": 3.71}, "d_band_centre_of_the_bonded_atoms_when_clean_eV": -2.44, "largest_move_of_a_slab_atom_Å": 0.16, "wavenumbers_cm-1": "24 32 45 67 87 110 125 144 153 193 207 220 231 347 375 471 508 603 618 693 804 902 919 988 1000 1014 1018 1157 1205 1326 1344 1356 1389 1415 1418 1429 1505 1600 2871 2930 2986 2990 3041 3054 3092", "poses_and_their_eV_above_it_on_the_structures_mesh": [["Si to 3 Cu", 0.0], ["O to 1 Cu; Si to 4 Cu", 0.07]], "structure_Å": "C1 0.00 0.00 3.34; H2 -0.86 0.09 2.64; H3 0.53 -0.93 3.09; H4 -0.40 -0.05 4.36; C5 0.90 1.19 3.14; O6 1.82 1.14 2.29; C7 0.60 2.38 3.90; H8 -0.29 2.34 4.54; C9 1.29 3.56 3.93; C10 0.86 4.74 4.74; H11 0.63 5.57 4.05; H12 1.68 5.07 5.39; H13 -0.03 4.52 5.34; O14 2.44 3.79 3.26; Si15 2.75 3.89 1.61; Cu(s) 3.08 2.52 -0.11; Cu(s) 1.64 4.93 -0.02; Cu(s) 4.30 4.84 0.13"}, "doubts": ["Some of these results are doubtful; see the notes after them."], "notes_on_the_results": {"doubts": ["In DFT 4 of its 6 starts didn't stay whole, and the lowest of those became cyclo[C(CH3)CHC(CH3)OSiO]*, so this minimum may be a high and short-lived one, whose energy is no guide to how strongly the face binds it."]}, "run_times": ["a search for a fragment's poses with the learned potential PET-MAD (79 atoms): 1,073 s on 16 vCPUs (Intel Xeon).", "relaxations with a learned potential, and not DFT (79 atoms): 38 s on one shared H100.", "rev-vdW-DF2 relaxation of a slab, 7 runs (64 to 79 atoms): 33 to 780 s each on 16 vCPUs (AMD EPYC, Intel Xeon).", "rev-vdW-DF2 single point on a slab, with a search for lower electronic states, 4 runs (64 to 79 atoms): 22 to 927 s each on 16 vCPUs (AMD EPYC, Intel Xeon).", "r²SCAN+rVV10 single point on a slab, with a search for lower electronic states, 2 runs (64 to 79 atoms): 210 to 231 s each on 16 vCPUs (AMD EPYC).", "optB88-vdW single point on a slab, with a search for lower electronic states, 2 runs (64 to 79 atoms): 73 to 140 s each on 16 vCPUs (Intel Xeon).", "RPBE single point on a slab, with a search for lower electronic states, 2 runs (64 to 79 atoms): 50 to 61 s each on 16 vCPUs (AMD EPYC).", "rev-vdW-DF2 force constants of an adsorbate by finite differences in the DFT code, 3 runs (79 atoms): 409 to 1,351 s each on 16 vCPUs (AMD EPYC, Intel Xeon)."]}